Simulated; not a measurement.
{"formula": "AlPO4", "space_group": "C222_1", "property": "band gap under pressure", "method": {"name": "r²SCAN, from cells of slightly less and more volume with the shape and atoms relaxed, at 0 K", "program": "dft", "known_error": "In our tests of r²SCAN on nine mostly stiff crystals without moments, the gap's dE/d ln V was on average 1.0 eV from the measured one and its dE/dP 7 meV per GPa, though a soft crystal's error per GPa can be many times that."}, "notes": ["The remaining notes are on the crystal's structure and ground state.", "The gap in r²SCAN is typically 20 to 30% too narrow, by our tests."], "caution": "The crystal's structure or ground state is in some doubt; see the notes after the results.", "values": {"gap_slope_with_pressure_meV_per_GPa": 150, "gap_slope_with_log_volume_eV": -1.8, "least_direct_gap_slope_with_log_volume_eV": -1.8, "hydrostatic_bulk_modulus_GPa": 12.0}, "measured": ["Measured on AlPO4 (phase not stated): bulk modulus 36 GPa.", "Measured on AlPO4 (berlinite, P3121): bulk modulus 29.3 GPa (single crystal, 298 K, adiabatic).", "Measured on AlPO4 (berlinite, P3121): bulk modulus 36 GPa (single crystal, isothermal, K' assumed 4, diamond anvil cell XRD)."], "structure": {"cell": {"a": 7.096, "b": 7.111, "c": 6.996}, "sites": [["Al", "4a", 0.1974, 0, 0], ["P", "4b", 0, 0.3043, 0.25], ["O", "8c", 0.0541, 0.1828, 0.0784], ["O", "8c", 0.1662, 0.4286, 0.3067]], "relaxed_in": "r²SCAN", "starting_structure": "a calculated one from the Materials Project"}, "ground_state": {"method": "r²SCAN", "program": "dft", "energy_above_hull_meV_per_atom": 8, "band_gap_eV": 6.31, "magnetic_order": "none"}, "notes_on_the_results": {"notes": ["With 2% less and more volume (steps of 0.02 in ln V), and the shape and atoms relaxed, the pressure changes by +0.25 and −0.23 GPa, which is a bulk modulus of 12.0 GPa. Each 1% of volume changes a by 0.30%, b by 0.29% and c by 0.40%.", "The r²SCAN gap changes by +36 meV when squeezed and by −36 meV when stretched, so dE/d ln V is −1.80 eV and dE/dP is 150.0 meV per GPa.", "The gap stays direct, so the least direct gap has nearly the same slope.", "The remaining notes are on the crystal's structure and ground state.", "The crystal lies 8 meV per atom above another structure of this formula, a measured one (COD 9010367) in space group P3_121."]}, "run_times": {"this_property": ["r²SCAN relaxation in a fixed cell, 6 runs (12 atoms, 216 k-points): from 10 s (3 steps) to 17 s (6 steps) on 16 vCPUs (AMD EPYC), summing to 78 s.", "r²SCAN single point with band energies, 3 runs (12 atoms, 72 k-points, bands at 40 k-points): 11 to 13 s each on 4 vCPUs (AMD EPYC), summing to 37 s.", "Together these used 23 vCPU-minutes."]}}